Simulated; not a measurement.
{"formula": "AuIn2", "space_group": "Fm-3m", "property": "optical response and colour of a metal", "method": {"name": "r²SCAN", "program": "dft", "known_error": "In our tests on 21 metals, its reflectance near 633 nm missed the measured one by 4 percentage points in the median, but by 19 to 28 in copper, TiN and AuAl₂, and in an earlier test by 38 in VN."}, "notes": ["The spectrum is that of independent particles, without local fields or spin–orbit coupling. The free electrons' damping isn't calculated, but taken as 0.1 eV. The transitions between bands are smeared by 0.1 eV, and their lifetimes, which would smooth peaks and dips, are left out.", "A reflectance is a flat surface's at normal incidence, and the colour is that of its mirror reflection in daylight. They and ε are means over polarisations. The film is free-standing and has that mean ε, and the sunlight is AM1.5G. The sphere is far smaller than the wavelength, and a value for a range is a mean over photon energy. The dip is the lowest clear local minimum from 390 to 750 nm, and its place is only rough.", "r²SCAN puts the filled d bands of Au too high, so any transitions from them begin too low, in a true metal by some tenths of an eV.", "The lowest plasmon is taken as the first energy at which ε₁ rises through zero with an ε₂ under 2, or under 5 if that zero is sharp. The strongest peak of energy loss can lie far higher. Over 8 eV ε₁ often grazes zero, so the plasmon can be many eV wide, and another zero could have counted. Its energy hasn't been tested against measurement."], "values": {"unscreened_plasma_energy_of_free_electrons_eV": 7.55, "lowest_plasmon_eV": 10.09, "interband_onset_eV": null, "reflectance_percent": {"450 nm": 81, "550 nm": 74, "633 nm": 63, "650 nm": 60}, "permittivity_at_633_nm": {"ε1": -2.6, "ε2": 34}, "dip_in_reflectance": {"wavelength_nm": 690, "reflectance_percent": 55}, "interband_ε2": {"0.5 eV": 58, "0.75 eV": 41, "1 eV": 29, "1.25 eV": 19, "1.5 eV": 15, "2 eV": 35, "3 eV": 6.7, "5 eV": 3.2}, "plasmonic_quality_−ε1/ε2_at_633_nm": 0.08, "colour_CIELAB": {"L*": 88, "a*": -5, "b*": -6, "C*": 8}, "sunlight_absorbed_by_an_opaque_piece_percent": 24, "daylight_through_a_10_nm_film_percent": 11, "absorption_of_a_small_sphere_in_water_um2_per_um3": {"400 to 700 nm": 8.3, "700 to 1350 nm": 4.5}, "mean_interband_ε2_from_800_to_2500_nm": 30}, "structure": {"cell": {"a": 6.571}, "sites": [["Au", "4a", 0, 0, 0], ["In", "8c", 0.25, 0.25, 0.25]], "relaxed_in": "r²SCAN", "starting_structure": "a measured one from the Crystallography Open Database"}, "ground_state": {"method": "r²SCAN", "program": "dft", "energy_above_hull_meV_per_atom": 0, "magnetic_order": "none"}, "notes_on_the_results": {"notes": ["The mean ε₁ first rises through zero at 1.79 eV, but with an ε₂ of 22 that is too damped to count as a plasmon. The lowest zero that is sharp, or has little loss, is the plasmon at 10.09 eV.", "Up to 8 eV, the mean ε₂ of the transitions between bands has local peaks of 68 at 0.4 eV and 35 at 2.1 eV. It is already over 1 at 0.3 eV, the lowest energy that is looked at, so no onset is given. A clear window, in which it stays under 1 just above the plasmon, is looked for only where the plasmon lies under 5 eV.", "Between 0.5 and 5 eV, a small sphere of it in water absorbs with its most prominent peak at 1.71 eV, where its cross-section for each volume is 10 μm² per μm³ and ε is −4.8 + 18i. By 5 eV that cross-section has risen further, to 164. The sphere's plasmon needs ε₁ near −3.5 and a small ε₂."]}, "run_times": {"this_property": ["r²SCAN single point with independent-particle optics (3 atoms, 1,024 k-points, 21 empty bands): 39 s on 4 vCPUs (AMD EPYC)."]}}